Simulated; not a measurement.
{"formula": "CaCd2ZnO4", "space_group": "P2/m", "property": "refractive index and optical absorption", "method": {"name": "r²SCAN by independent particles, moved to HSE06's gap, without excitons, local fields, phonons or spin–orbit coupling", "program": "dft", "known_error": "In our tests on 54 crystals with direct gaps over 1.2 eV, it missed the refractive index measured below the gap by 3% on average, while Abbe numbers were about a quarter too high, and absorption near the edge was often only half the measured."}, "notes": ["The onsets share the error of HSE06's gap. In our tests on 31 oxides and halides of Zn, Cd, Ga, In, Ge, Sn or Sb, HSE06's gap was nearly always narrower than the measured one, by 0.55 eV on average.", "The remaining notes are on the crystal's structure and ground state.", "The gap of an oxide of Zn, Cd, In or tetravalent Sn in r²SCAN is often half the real one."], "values": {"refractive_index_at_long_wavelengths": 2.12, "electronic_permittivity": 4.5, "refractive_index_at_589_nm": 2.22, "refractive_index_at_589_nm_by_polarisation": {"at 11° from a": 2.21, "along b": 2.23, "at 30° from c": 2.23}, "birefringence_at_long_wavelengths": 0.018, "birefringence_at_589_nm": 0.024, "abbe_number": null, "onset_of_direct_absorption_at_1_per_μm_eV": 2.81, "onset_above_band_gap_eV": 0.74, "onset_of_direct_absorption_at_10_per_μm_eV": 3.51, "direct_absorption_at_589_nm_per_μm": 0, "efficiency_of_an_ideal_solar_cell_0.5_μm_thick_by_direct_absorption_percent": 8.7}, "structure": {"cell": {"a": 5.594, "b": 3.32, "c": 5.652, "beta": 108.84}, "sites": [["Ca", "1a", 0, 0, 0], ["Cd", "1f", 0, 0.5, 0.5], ["Cd", "1g", 0.5, 0, 0.5], ["Zn", "1e", 0.5, 0.5, 0], ["O", "2m", 0.2509, 0, 0.7484], ["O", "2n", 0.273, 0.5, 0.2233]], "relaxed_in": "r²SCAN", "starting_structure": "a calculated one from the Alexandria database"}, "ground_state": {"method": "r²SCAN", "program": "dft", "energy_above_hull_meV_per_atom": 78, "magnetic_order": "none"}, "notes_on_the_results": {"notes": ["Every transition is moved up by 0.86 eV, which makes the least direct gap 2.21 eV, as in HSE06. The band gap in HSE06 is 2.07 eV, and without phonons nothing is absorbed between the two.", "The transition across r²SCAN's least direct gap, at Γ, is forbidden or nearly so: its Kane energy 2|p|²/m is under 0.01 eV. The first transition at that point whose mean Kane energy is 1 eV or more lies 0.77 eV higher.", "Direct absorption that is under 1 per μm, but can still matter in a thick piece, begins at the least direct gap of 2.21 eV.", "Some polarisation reaches 1 per μm at 2.63 eV, and at 2.85 eV all of them do, a spread of 0.23 eV. The first polarisation lies at 51° from c and the last at 27° from c, 78° apart.", "Up to 9 eV, the mean ε₂, smoothed by 0.1 eV, has a peak of 4.5 at 7.9 eV.", "The mean index rises by 0.0946 from 656 to 486 nm, for an Abbe number of 12.9, which doesn't count, since the crystal absorbs at or near those wavelengths.", "Sunlight (AM1.5G) offers 13.1 mA/cm² above the band gap of 2.07 eV, of which a film 500 nm thick on a mirror, with no reflection at its front, absorbs 5.4 by direct transitions. With only the radiative loss of a perfect absorber with that gap, a film's efficiency would be 8.7%."]}, "run_times": {"this_property": ["HSE06 single point with band energies (8 atoms, 128 k-points, bands at 2 k-points): 19 s on 16 vCPUs (Intel Xeon).", "r²SCAN single point with independent-particle optics (8 atoms, 168 k-points, 84-point k-mesh for the optics, 71 bands, k·p interpolation between the k-points): 50 s on 4 vCPUs (Intel Xeon).", "r²SCAN single point with independent-particle optics (8 atoms, 168 k-points, 1 k-point for the optics, 16 empty bands): 15 s on 4 vCPUs (Intel Xeon).", "Together these used 9.4 vCPU-minutes."]}}